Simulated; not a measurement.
{"formula": "Li2CdGeS4", "space_group": "Pmn2_1", "property": "relaxed structure and ground state", "method": {"name": "SCAN", "program": "VASP 6.6.1", "in_general": "The crystal is relaxed with density functional theory in VASP, a plane-wave PAW code, using SCAN, a meta-GGA functional, with spin. DFT starts from a learned potential's guess (PET-MAD or PET-OMat) where that lies near the starting structure, and from the starting structure too where the guess goes far. A few collinear magnetic orders are tried wherever a moment survives, and the relaxation keeps the starting symmetry unless such an order lowers it. All this is at 0 K, for perfectly ordered crystals, without zero-point energy, spin–orbit coupling, a Hubbard U or long-range dispersion forces. VASP gives the energies, forces and stresses, and our own optimiser moves the atoms and the cell, with the stress corrected for the finite cutoff."}, "structure": {"cell": {"a": 7.755, "b": 6.833, "c": 6.394}, "sites": [["Li", "4b", 0.2459, 0.1695, 0], ["Cd", "2a", 0, 0.3509, 0.4991], ["Ge", "2a", 0, 0.6733, 1.0011], ["S", "2a", 0, 0.3635, 0.8973], ["S", "2a", 0, 0.6921, 0.3481], ["S", "4b", 0.2295, 0.8323, 0.8792]], "relaxed_in": "SCAN", "starting_structure": "a measured one from the Crystallography Open Database", "before_relaxation": {"space_group": "Pmn2_1", "cell": {"a": 7.737, "b": 6.85, "c": 6.369}, "sites": [["Li", "4b", 0.2454, 0.1689, 0], ["Cd", "2a", 0, 0.3525, 0.4947], ["Ge", "2a", 0, 0.6739, 0.9981], ["S", "2a", 0, 0.3659, 0.8947], ["S", "2a", 0, 0.6928, 0.3441], ["S", "4b", 0.2293, 0.8313, 0.8768]]}}, "values": {"volume_Å3_per_atom": 21.18, "density_g_per_cm3": 3.21, "formation_energy_eV_per_atom": -0.999, "band_gap_eV": 2.74, "least_direct_gap_eV": 2.74, "magnetic_order": "none"}, "measured": ["Measured at an unlisted temperature: a = 7.737 Å, b = 6.850 Å and c = 6.369 Å (Lekse et al., Inorganic Chemistry, 2009; COD 4302973). The relaxed volume is 0.4% larger. In the measured cell, the relaxed fractional coordinates put every atom within 0.02 Å of its measured place."], "notes_on_the_results": {"notes": ["Relaxed Li₂CdGeS₄: space group Pmn2_1, 16 atoms in the primitive cell, 21.18 Å³ per atom, 3.21 g/cm³", "Neighbours: Li has 4 S (1 at 2.39, 1 at 2.41 and 2 at 2.43 Å) [LiS₄ tetrahedron, angles 107 to 113°]. Cd has 4 S (1 at 2.52, 1 at 2.55 and 2 at 2.56 Å) [CdS₄ tetrahedron]. Ge has 4 S (2 at 2.22 and 2 at 2.23 Å) [GeS₄ tetrahedron]. S1 has 1 Ge at 2.22 Å, 2 Li at 2.41 Å and 1 Cd at 2.55 Å. S2 has 1 Ge at 2.22 Å, 2 Li at 2.39 Å and 1 Cd at 2.52 Å. S3 has 1 Ge at 2.23 Å, 2 Li at 2.43 Å and 1 Cd at 2.56 Å. The shortest Li–Li distance is 3.81 Å, Li–Cd 3.82 Å, Cd–Ge 3.87 Å and Li–Ge 3.89 Å.", "Formation energy: −0.999 eV per atom, from bcc Li (space group Im-3m), hcp Cd (space group P6_3/mmc), Ge (space group Fd-3m) and orthorhombic S₈ (space group Fddd).", "Magnetism: no moments survive from a start with parallel spins.", "Band gap (SCAN): 2.74 eV, direct, at Γ."]}, "run_times": {"this_calculation": ["VASP, SCAN single point (16 atoms, 3×3×3 k-mesh, spin-polarised, light settings): 8.3 min on 4 vCPUs (Intel Xeon).", "VASP, SCAN single point (16 atoms, 72 k-points): 3.2 min on 16 vCPUs (AMD EPYC).", "The learned potential PET-OMat, finite-difference Hessian to precondition DFT's relaxation (16 atoms): 12 s on 4 vCPUs (Intel Xeon).", "VASP, SCAN relaxation (16 atoms, 3×3×3 k-mesh, 3 steps): 5.5 min on 16 vCPUs (AMD EPYC).", "VASP, SCAN single point with band energies (16 atoms, 36 k-points, bands at 59 k-points): 6.7 min on 16 vCPUs (AMD EPYC).", "Together these used 4.6 vCPU-hours."]}}